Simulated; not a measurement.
{"formula": "SnS", "space_group": "Cmcm", "property": "barrier to an ion's migration", "of": {"ion": "S", "charge": -2, "mechanism": "vacancy", "path": "the easiest"}, "method": {"name": "a search for hops in the learned potential PET-MAD, which gave no path to be calculated in r²SCAN+rVV10", "program": "UPET 0.3.1 and ASE 3.30", "known_error": "For doubly charged ions in crystals without moments we have compared only four barriers with measurements, which plain r²SCAN missed by 0.1 to 0.3 eV, three of them too low."}, "notes": ["Within one search, any second potential only recalculates the energies, with no atom moved, and its figures aren't given here.", "The values leave out spin–orbit coupling.", "The remaining notes are on the crystal's structure and ground state.", "A real form can lie above another if it is made at high pressure or temperature. DFT can also misrank two forms, as r²SCAN puts rutile above anatase, and hcp Co above bcc."], "caution": "The crystal's structure or ground state is in some doubt; see the notes after the results.", "values": {"barrier_eV": null}, "structure": {"cell": {"a": 4.062, "b": 11.565, "c": 4.063}, "sites": [["Sn", "4c", 0, 0.1251, 0.25], ["S", "4c", 0, 0.3476, 0.25]], "relaxed_in": "r²SCAN+rVV10", "starting_structure": "a calculated one from the Materials Project"}, "ground_state": {"method": "r²SCAN+rVV10", "program": "dft", "energy_above_hull_meV_per_atom": 23, "magnetic_order": "none"}, "notes_on_the_results": {"notes": ["No barrier is given, since the perfect crystal is unstable in the learned potential PET-MAD: relaxed from small random shifts, its atoms end up to 0.2 Å from their sites, and its energy falls by 12 meV per atom, which is too far for the search to follow hops between those sites. That rests on structures that the potential relaxed and DFT didn't.", "The remaining notes are on the crystal's structure and ground state.", "The crystal lies 23 meV per atom above another structure of this formula, a measured one (COD 8104281) in space group Pnma.", "In r²SCAN+rVV10, a gap as narrow as this crystal's is often half the real one, or less."]}, "run_times": {"this_property": ["The learned potential PET-MAD, relaxations and nudged elastic bands for a vacancy's hops, unfinished (47 atoms): 36 s on 16 vCPUs (Intel Xeon)."]}}